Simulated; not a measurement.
{"material": "amorphous Ge₃₈Se₃₄Te₂₈", "family": "selector and phase-change alloys", "design": {"base": "Te", "second": "Se", "second_percent": 34, "third": "Ge", "third_percent": 38, "fourth": null, "fourth_percent": 0}, "nominal_atomic_percent": {"Ge": 38.0, "Se": 34.0, "Te": 28.0}, "method": "A learned potential (a NEP) cooled 6 melts of about 100 atoms (starting temperature 1200 K) at 0.7 K/ps, under 0.3 GPa, and another, PET-MAD, annealed them. r²SCAN+rVV10 then relaxed each glass's atoms and volume at 0 K. The melts were cooled under a load, which was chosen to bring six trial glasses near their measured densities. So fast a quench leaves more disorder than a real glass has, and the composition may really crystallise or unmix. VASP then calculated the cells in r²SCAN+rVV10 at one k-point, without spin. A cell counts as relaxed if no force is over 0.15 eV/Å. A learned potential proposes how the ions follow a strain or a field, and directions in which it slides are pinned. That can leave one cell's modulus a fifth too high. The moduli are Voigt's averages, an upper bound. Neighbours are counted within 0.4 Å of the sum of their covalent radii but not across four-membered rings, and their means are over the atoms. The mean bond length averages each kind of bond's median. The formation energy is from the elements' crystals and molecules, whose runs had their own cutoff and k-meshes, with no correction. The electrons' responses are plain r²SCAN's. The spectrum is of independent electrons on a finer mesh, with the empty bands raised by HSE06's shift. Tauc's line is fitted where α is 100,000 to 400,000 per cm. The index is at 1550 nm, from that spectrum alone. The index leaves out the defects' absorption, below the Tauc gap or under 0.25 eV in r²SCAN. A nearly gapless cell's index can be a fifth from the others'.", "check_against_measurements": {"summary": "Against measurements on chalcogenide films and glasses, this method's mean error, and its root-mean-square error in a change, were: density 3% low and 4% (32 cases, and 1 with no value); Young's modulus 14% low and 20% (32 cases); index 7% high and 11% (18 cases); dielectric constant κ 4% high and 24% (8 cases, and 2 with no value); Tauc gap 22% low and 29% (27 cases). Over amorphous materials of all sorts, they were 1% high and 2% for 50 bond lengths, and 1% high and 13% for 53 coordination numbers. Between like materials the Tauc gap did no better than predicting no change. There were too few cases to judge dielectric constant κ. No formation energy or thermal conductivity was compared.", "properties": {"density": {"bar": "met", "least_change_taken_as_resolved": "10%"}, "Young's modulus": {"bar": "missed, with an error in a change of 20%, against a bar of 13% and 44% for predicting no change", "least_change_taken_as_resolved": "22%"}, "refractive index": {"bar": "missed, with an error in a change of 11%, against a bar of 3.5% and 22% for predicting no change", "least_change_taken_as_resolved": "13%"}, "mean bond length": {"bar": "missed, with an error in a change of 2.7% among films, against a bar of 2% and 22% for predicting no change", "least_change_taken_as_resolved": "4%"}, "mean coordination number": {"bar": "missed, with an error in a change of 13% (15% among films), against a bar of 10% and 69% for predicting no change", "least_change_taken_as_resolved": "17%"}}, "failed": {"Tauc gap, between like materials": "an error in a change of 29%, against a bar of 9% and 24% for predicting no change"}}, "remarks": ["Tauc's line is fitted to the cells' mean r²SCAN spectrum of independent electrons, raised by that much, where α is 100,000 to 400,000 cm⁻¹."], "density_g_per_cm3": {"mean": 4.878, "standard_error": 0.026, "cells": 6}, "youngs_modulus_gpa": {"mean": 21.285, "standard_error": 0.806, "cells": 6}, "refractive_index": {"mean": 3.57, "standard_error": 0.179, "cells": 4}, "static_dielectric_constant": {"mean": 17.346, "standard_error": 1.014, "cells": 3}, "tauc_gap_ev": {"mean": 0.717, "standard_error": 0.144, "cells": 4}, "mean_coordination": {"mean": 2.753, "standard_error": 0.018, "cells": 6}, "mean_bond_length_angstrom": {"mean": 2.526, "standard_error": 0.008, "cells": 6}, "formation_energy_ev_per_atom": {"mean": -0.077, "standard_error": 0.002, "cells": 6}, "reuss_lower_bound_on_youngs_modulus_gpa": 19.077, "neighbours": {"Ge": {"Ge": {"number": 0.272, "median_distance_angstrom": 2.537}, "Se": {"number": 1.895, "median_distance_angstrom": 2.403}, "Te": {"number": 1.465, "median_distance_angstrom": 2.657}}, "Se": {"Ge": {"number": 2.118, "median_distance_angstrom": 2.403}}, "Te": {"Ge": {"number": 1.988, "median_distance_angstrom": 2.657}, "Se": {"number": 0.024, "median_distance_angstrom": 2.683}, "Te": {"number": 0.298, "median_distance_angstrom": 2.838}}}, "spectrum": {"note": "Near and below the gap it includes the defect states that so fast a quench leaves.", "photon_energy_ev": [0.2, 0.7, 1.2, 1.7, 2.2, 2.7, 3.2, 3.7], "epsilon_2": [0.0, 0.96, 3.196, 6.174, 8.054, 9.096, 9.631, 10.211]}, "notes_on_the_results": {"remarks": ["Cell 3 gave no response to a field. Its ε∞ was very uneven or far too large, as a level in the gap can make it, and is left out.", "HSE06's highest filled and lowest empty levels at Γ, which may be a defect's, lie 1.17, 1.16, 0.73, 0.93 eV apart in the cells. It puts the six levels on each side of the gap 0.38 eV further apart, on average, than r²SCAN does.", "The cells' own indices are 3.276, 3.352, 4.061, 3.563, and those cells' mean density is 4.881 g/cm³.", "These cells' mean spectrum absorbs at the index's wavelength (α is about 10,000 cm⁻¹), so that figure is the real part."]}, "run_times": ["melt and quench on a learned NEP in LAMMPS, and an anneal on PET-MAD-S 1.6, 6 runs (100 atoms): 947 to 1,739 s each on 4 vCPUs (AMD EPYC).", "r²SCAN+rVV10 relaxation in VASP, 6 runs (100 atoms): 485 to 1,305 s each on 16 vCPUs (AMD EPYC, Intel Xeon).", "r²SCAN response to a field in VASP, 4 runs (100 atoms): 1,260 to 3,205 s each on 16 vCPUs (AMD EPYC, Intel Xeon).", "r²SCAN+rVV10 force constants in VASP, 4 runs (100 atoms): 527 to 1,387 s each on 16 vCPUs (AMD EPYC).", "r²SCAN+rVV10 elastic constants in VASP, 6 runs (100 atoms): 683 to 1,441 s each on 16 vCPUs (AMD EPYC, Intel Xeon).", "HSE06 levels in VASP, 4 runs (100 atoms): 238 to 276 s each on 16 vCPUs (AMD EPYC).", "r²SCAN optical spectrum in VASP, 4 runs (100 atoms): 355 to 691 s each on 16 vCPUs (AMD EPYC, Intel Xeon)."]}